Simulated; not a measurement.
{"formula": "YGaS3", "space_group": "Ama2", "property": "Raman spectrum", "method": {"name": "harmonic modes at Γ, from force constants by displacements in r²SCAN+rVV10, and Born charges and Raman tensors by perturbation theory in r²SCAN, with Placzek's formula for a powder's areas at 532 nm and 300 K, off resonance", "program": "The DFT code, with our own scripts for the modes, their symmetries and their areas", "known_error": "In our tests on 40 insulators, half of 110 measured Raman lines were met within 1.4%, and nine in ten within 7%; the line of largest area was the one that is measured strongest in 8 of 10 crystals (whose spectra we took from memory), and no efficiency was set against a measured one."}, "notes": ["Strongest means of largest area. Widths aren't calculated, and a narrow line may stand taller.", "Only a few kinds of bond are examined in naming a mode's motion, so it may also stretch others.", "Stability away from Γ wasn't calculated.", "The remaining notes are on the crystal's structure and ground state.", "The gap in r²SCAN+rVV10 is typically 20 to 30% too narrow, by our tests."], "caution": "Some of these results are doubtful; see the notes after them.", "structure": {"cell": {"a": 3.861, "b": 20.722, "c": 6.328}, "sites": [["Y", "4b", 0.25, 0.1698, 0], ["Ga", "4b", 0.25, 0.3834, 0.0646], ["S", "4b", 0.25, 0.0713, 0.7063], ["S", "4b", 0.25, 0.2822, 0.2301], ["S", "4b", 0.25, 0.39, 0.7133]], "relaxed_in": "r²SCAN+rVV10", "starting_structure": "a calculated one from the Alexandria database"}, "values": {"lines_allowed_by_symmetry": 27, "strongest_line_cm-1": 314, "strongest_line_percent_of_area": 23, "strongest_line_efficiency_1e-9_per_cm_per_sr": 580, "total_efficiency_1e-9_per_cm_per_sr": 2600, "lines": [{"frequency_cm-1": 40, "symmetry": "A2", "area_percent_of_strongest": null, "kinetic_energy_and_motion": "Y 42%, S 35%, Ga 23%"}, {"frequency_cm-1": 52, "symmetry": "B2", "area_percent_of_strongest": "<1", "kinetic_energy_and_motion": "Ga 39%, S 37%, Y 23%"}, {"frequency_cm-1": 81, "symmetry": "A1", "area_percent_of_strongest": 90, "kinetic_energy_and_motion": "Ga 65%, S 28%"}, {"frequency_cm-1": 96, "symmetry": "A2", "area_percent_of_strongest": 16, "kinetic_energy_and_motion": "Ga 54%, Y 25%, S 21%"}, {"frequency_cm-1": 96, "symmetry": "B1", "area_percent_of_strongest": 5, "kinetic_energy_and_motion": "Ga 47%, Y 32%, S 22%"}, {"frequency_cm-1": 98, "symmetry": "B2", "area_percent_of_strongest": 9, "kinetic_energy_and_motion": "Ga 39%, S 37%, Y 24%"}, {"frequency_cm-1": 103, "symmetry": "A1", "area_percent_of_strongest": 27, "kinetic_energy_and_motion": "S 65%, Y 25%"}, {"frequency_cm-1": 123, "symmetry": "A1", "area_percent_of_strongest": 31, "kinetic_energy_and_motion": "Y 70%, S 19%"}, {"frequency_cm-1": 146, "symmetry": "B2", "area_percent_of_strongest": 2, "kinetic_energy_and_motion": "S 55%, Y 39%"}, {"frequency_cm-1": 198, "symmetry": "B1", "area_percent_of_strongest": 29, "kinetic_energy_and_motion": "S 88%"}, {"frequency_cm-1": 203, "symmetry": "A2", "area_percent_of_strongest": "<1", "kinetic_energy_and_motion": "S 91%"}, {"frequency_cm-1": 210, "symmetry": "A1", "area_percent_of_strongest": 26, "kinetic_energy_and_motion": "S 75%, Y 22%"}, {"frequency_cm-1": 218, "symmetry": "B2", "area_percent_of_strongest": 3, "kinetic_energy_and_motion": "Y 49%, S 48%"}, {"frequency_cm-1": 230, "symmetry": "A1", "area_percent_of_strongest": 17, "kinetic_energy_and_motion": "S 79%"}, {"frequency_cm-1": 236, "symmetry": "B1", "area_percent_of_strongest": 12, "kinetic_energy_and_motion": "S 76%, Y 23%"}, {"frequency_cm-1": 236, "symmetry": "A2", "area_percent_of_strongest": "<1", "kinetic_energy_and_motion": "S 75%, Y 24%"}, {"frequency_cm-1": 252, "symmetry": "B2", "area_percent_of_strongest": 4, "kinetic_energy_and_motion": "S 82%"}, {"frequency_cm-1": 259, "symmetry": "B2", "area_percent_of_strongest": 10, "kinetic_energy_and_motion": "S 66%, Ga 29%"}, {"frequency_cm-1": 274, "symmetry": "A1", "area_percent_of_strongest": 21, "kinetic_energy_and_motion": "S 58%, Ga 26%, Y 16%"}, {"frequency_cm-1": 295, "symmetry": "B1", "area_percent_of_strongest": 7, "kinetic_energy_and_motion": "S 77%, Ga 23%; stretches Ga–S"}, {"frequency_cm-1": 303, "symmetry": "B2", "area_percent_of_strongest": 2, "kinetic_energy_and_motion": "S 71%, Ga 27%; stretches Ga–S"}, {"frequency_cm-1": 304, "symmetry": "A2", "area_percent_of_strongest": 17, "kinetic_energy_and_motion": "S 79%, Ga 21%; stretches Ga–S"}, {"frequency_cm-1": 314, "symmetry": "A1", "area_percent_of_strongest": 100, "kinetic_energy_and_motion": "S 80%, Ga 17%; stretches Ga–S"}, {"frequency_cm-1": 335, "symmetry": "A1", "area_percent_of_strongest": 6, "kinetic_energy_and_motion": "S 79%, Ga 16%; stretches Ga–S"}, {"frequency_cm-1": 344, "symmetry": "B2", "area_percent_of_strongest": 2, "kinetic_energy_and_motion": "S 84%"}, {"frequency_cm-1": 387, "symmetry": "A1", "area_percent_of_strongest": 5, "kinetic_energy_and_motion": "S 80%, Ga 18%; stretches Ga–S"}, {"frequency_cm-1": 387, "symmetry": "B2", "area_percent_of_strongest": "<1", "kinetic_energy_and_motion": "S 81%, Ga 19%; stretches Ga–S"}], "optical_modes_by_where_symmetry_allows_them": {"Raman": "5A2", "Raman and infrared": "9A1 + 4B1 + 9B2"}, "mean_electronic_permittivity": 5.02}, "ground_state": {"method": "r²SCAN+rVV10", "program": "dft", "energy_above_hull_meV_per_atom": 63, "magnetic_order": "none"}, "notes_on_the_results": {"notes": ["Its lines under 50 cm⁻¹ aren't counted among the strongest, in the shares or in the efficiencies. They lie close to the laser's own line, and their areas go nearly as the inverse square of an unsure frequency. As calculated, and in percent of the strongest line above 50 cm⁻¹, the area is 12 at 40 cm⁻¹.", "The line at 81 cm⁻¹ is 90% as strong as the strongest, so a small error could make them change places.", "In the vibration at 314 cm⁻¹, with the largest move of an atom taken as 0.1 Å, the first-order changes of length include +0.01 to +0.07 Å for Ga–S (2.23 to 2.34 Å long, and changing most at 2.33) and −0.03 to +0.05 Å for Y–S (2.66 to 2.76 Å long, and changing most at 2.76).", "For the three strongest lines above 50 cm⁻¹, the sites with at least 15% of the kinetic energy are: S1 (69%) and Ga (17%) in the A1 line at 314 cm⁻¹; Ga (65%) in the A1 line at 81 cm⁻¹; Y (70%) in the A1 line at 123 cm⁻¹. An element's sites are numbered in the structure's order.", "With a least direct gap of only 2.21 eV in r²SCAN+rVV10, the Raman strengths are rough, and in our test a gap of 1.2 eV gave ZnO the wrong strongest line. They grow fast as a gap narrows, so any error in the gap shows in them, and a laser of 2.33 eV that is near the real gap, or above it, gives other strengths, by resonance.", "Polar modes are given at their transverse frequencies, with only the Raman area that is scattered within about 15 cm⁻¹ of those. Their longitudinal and oblique waves scatter at other frequencies, up to 428 cm⁻¹, and are left out of the lines, the total and the shares.", "The remaining notes are on the crystal's structure and ground state.", "In a separate calculation of its elastic constants at 0 K, a strain lowered the structure's energy, so it came out mechanically unstable. These values are for it undistorted."]}, "run_times": {"this_property": ["r²SCAN+rVV10 finite-difference Γ-point phonons with their ground state (10 atoms, 60 k-points): 54 s on 16 vCPUs (AMD EPYC).", "r²SCAN DFPT permittivity and Born charges with their ground state (10 atoms, 60 k-points, further k-points of its own for the field's response): 20 s on 16 vCPUs (AMD EPYC).", "r²SCAN DFPT Raman tensors and χ⁽²⁾ with their ground state (10 atoms, 36 k-points, 243-point k-mesh for the density and further k-points of its own for the field's response): 2.3 min on 16 vCPUs (Intel Xeon).", "Together these used 56 vCPU-minutes."]}}